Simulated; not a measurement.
{"formula": "La2IrBr", "space_group": "R-3m", "property": "plasma frequency and Fermi velocity", "method": {"name": "r²SCAN+rVV10", "program": "The DFT code and BoltzTraP2 26.3.1", "known_error": "In our tests on 28 metals, its plasma frequencies missed the measured ones by 13% in the median and were mostly too high, most of all in the magnets Fe and FeSn, at 1.7 and 2.6 times the measured."}, "notes": ["BoltzTraP2 interpolated the bands from 512 irreducible k-points. The sums over the Fermi surface are at 300 K, without spin–orbit coupling. The plasma frequency is Drude's, unscreened. All electrons are taken to have one mean free path λ, which isn't calculated. Correlations that make electrons heavier are left out."], "structure": {"cell": {"a": 4.172, "c": 23.392}, "sites": [["La", "6c", 0, 0, 0.2674], ["Ir", "3a", 0, 0, 0], ["Br", "3b", 0, 0, 0.5]], "relaxed_in": "r²SCAN+rVV10", "starting_structure": "a calculated one from the Alexandria database"}, "values": {"plasma_frequency_eV": 2.39, "rms_fermi_velocity_1e5_m_per_s": 4.44, "resistivity_times_mean_free_path_1e-16_ohm_m2": 40.4, "lowest_plasma_frequency_eV": 1.08, "highest_plasma_frequency_eV": 2.83, "resistivity_times_mean_free_path_along_best_axis_1e-16_ohm_m2": 29.6, "resistivity_times_mean_free_path_along_worst_axis_1e-16_ohm_m2": 147}, "ground_state": {"method": "r²SCAN+rVV10", "program": "dft", "energy_above_hull_meV_per_atom": 0, "magnetic_order": "none"}, "notes_on_the_results": {"notes": ["The plasma frequency is 2.83 eV in the ab plane and 1.08 along c, with a root mean square of 2.39. On their own k-mesh, these sums have 0.33 states per eV and atom at the Fermi level.", "The resistivity times λ is 29.6 × 10⁻¹⁶ Ω m² in the ab plane and 147 along c, with a harmonic mean of 40.4."]}, "run_times": {"this_property": ["r²SCAN+rVV10 single point with band energies, 2 runs (4 atoms, 400 k-points): 13 s (bands at 80 k-points) and 13 s (bands at 213 k-points) on 4 vCPUs (Intel Xeon).", "r²SCAN+rVV10 single point with band energies, 3 runs (4 atoms, 400 k-points): from 7 s (bands at 320 k-points) to 9 s (bands at 512 k-points) on 16 vCPUs (Intel Xeon), summing to 25 s.", "BoltzTraP2, band interpolation and Boltzmann transport, 3 runs (4 atoms, 2 bands): from 3 s (80 irreducible k-points) to 3 s (512 irreducible k-points) on 4 vCPUs (Intel Xeon), summing to 9 s.", "Together these used 9.0 vCPU-minutes."]}}